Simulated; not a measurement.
{"formula": "Sr2FeInO5", "space_group": "Cmc2_1", "property": "band gap and magnetic moments under pressure", "method": {"name": "r²SCAN+U (U = 2.5 eV on Fe), from cells of slightly less and more volume with the shape and atoms relaxed, at 0 K", "program": "dft", "known_error": "In our tests of r²SCAN on nine mostly stiff crystals without moments, the gap's dE/d ln V was on average 1.0 eV from the measured one and its dE/dP 7 meV per GPa, though a soft crystal's error per GPa can be many times that, and those tests say nothing of a magnet's slopes."}, "notes": ["The remaining notes are on the crystal's structure and ground state.", "In our tests on oxides, the gap in r²SCAN with a U missed measured ones by 0.5 eV on average, and was about as often too wide as too narrow.", "r²SCAN+U can choose the wrong magnetic order, or give one to a crystal that really has none."], "caution": "Some of these results are doubtful; see the notes after them.", "structure": {"cell": {"a": 3.328, "b": 14.189, "c": 10.471}, "sites": [["Sr", "4a", 0, 0.1179, 0], ["Sr", "4a", 0, 0.1328, 0.4223], ["Fe", "4a", 0, 0.4925, 0.2351], ["In", "4a", 0, 0.2168, 0.703], ["O", "4a", 0, 0.0544, 0.6729], ["O", "4a", 0, 0.286, 0.0661], ["O", "4a", 0, 0.2976, 0.3367], ["O", "4a", 0, 0.3752, 0.6983], ["O", "4a", 0, 0.4998, 0.9128]], "relaxed_in": "r²SCAN+U (U = 2.5 eV on Fe)", "starting_structure": "a calculated one from the Alexandria database"}, "values": {"gap_slope_with_pressure_meV_per_GPa": null, "gap_slope_with_log_volume_eV": null, "least_direct_gap_slope_with_log_volume_eV": null, "log_moment_slope_with_log_volume": 0.06, "hydrostatic_bulk_modulus_GPa": 105}, "ground_state": {"method": "r²SCAN+U", "program": "dft", "energy_above_hull_meV_per_atom": 42, "band_gap_eV": 3.2, "magnetic_order": "antiferromagnetic"}, "notes_on_the_results": {"notes": ["With 2% less and more volume (steps of 0.02 in ln V), and the shape and atoms relaxed, in the same magnetic order, the pressure changes by +2.22 and −2.00 GPa, which is a bulk modulus of 105 GPa. Each 1% of volume changes a by 0.20%, b by 0.28% and c by 0.52%.", "The r²SCAN+U gap changes by +10 meV when squeezed and by −33 meV when stretched. Those make no single slope. The squeezed side alone gives a dE/d ln V of −0.51 eV and the stretched side −1.66, and neither counts as a result.", "The least direct gap changes by −23 meV when squeezed and by −34 meV when stretched. Those make no single slope. The squeezed side alone gives a dE/d ln V of 1.15 eV and the stretched side −1.69, and neither counts as a result.", "The integral of the spin density's size, which is 0.53 μB per atom, changes by −0.12% when squeezed and by +0.11% when stretched, so d ln m/d ln V is 0.06.", "The remaining notes are on the crystal's structure and ground state.", "The crystal's relaxation moved far from the starting structure."]}, "run_times": {"this_property": ["r²SCAN+U relaxation in a fixed cell, 7 runs (36 atoms, 90 k-points, spin-polarised): from 61 s to 3.0 min (both of those: 4 steps) on 16 vCPUs, summing to 14 min.", "r²SCAN+U single point with band energies, 3 runs (36 atoms, 90 k-points, bands at 29 k-points, spin-polarised): 79 s to 2.3 min each on 16 vCPUs (Intel Xeon), summing to 5.5 min.", "Together these used 5.1 vCPU-hours."]}}